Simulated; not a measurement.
{"formula": "ZnInGaO4", "crystal": "ordered InGaZnO4", "space_group": "R3m", "property": "how much a point defect lowers the lattice thermal conductivity", "of": {"defect": "a vacancy on O's site", "site": "3a (0, 0, 0.0973)", "charge": 0, "unpaired_electrons": 0, "masses_amu": {"O": 16.0}, "1e20_per_cm3_as_percent_of_the_atoms": 0.12}, "series": ["Defects on O's site in ordered InGaZnO4, at a charge of 0, as scatterers of heat", "A vacancy on O's site in ordered InGaZnO4, at 3a (0, 0, 0.0973), at each charge, as a scatterer of heat", "A vacancy on O's site in different crystals, at a charge of 0, as a scatterer of heat"], "method": {"programs": "VASP 6.6.1 for the forces, phono3py 4.13 for three-phonon scattering and the Boltzmann equation, FourPhonon 1.3 for four-phonon scattering, and our own scripts for the sum over the three lowest branches, isotope scattering (by Tamura's formula), relaxations, force constants and T-matrix", "steps": ["The defect was relaxed in r²SCAN from only 3 starting structures, which ended within 0.01 eV of each other, and the lowest was kept, so a lower structure may have been missed. Its charge and spin were chosen to give a closed shell, and we haven't checked that this charge is the stable one at any Fermi level.", "It was relaxed in r²SCAN in supercells of 63 and 175 sites, and from r²SCAN's structure in HSE06 and in PBEsol in 63, each at that method's own lattice constants. Its distances and stretching constants are given for the large supercell in r²SCAN, and for the small one in the other two.", "In each of those, force constants were calculated for the first neighbours of the vacant site, and for any far-moved or spin-bearing atoms and their neighbours, by moves of ±0.02 Å, with symmetry used for equivalent atoms. In r²SCAN's small supercell that was done for the nearest 17 atoms, out to about the second neighbours, and every method takes the outer ones' part from there. HSE06 and PBEsol take the change from the small supercell to the large one from r²SCAN. Further out, to about 9 Å, the change in the force constants comes from the defect's strain and the pure crystal's third-order constants.", "Each phonon's rate of scattering is the T-matrix's, which holds to all orders for one defect in an endless crystal (after Mingo and others, 2010). It's averaged over the defect's orientations, multiplied by the concentration, and added to the phonon's other rates. A rate that is given for a frequency is a weighted mean over the phonons within about 12% of it, each scaled to it as the fourth power (or within about 20% and as the square, for the pure crystal's). So near a sharp resonance it can be far from the rate at that very frequency. Mass and bonds interfere, so their separate parts don't add up to the whole. A resonance here is a frequency at which one scattering channel's phase shift rises through an odd multiple of π/2, where that channel scatters as strongly as it can. It may be sharp or very broad, and is counted only if the shift goes on by at least 0.1π before it falls back. The shifts are found with the crystal's spectrum smoothed over about 0.2% of its highest frequency, so a resonance that needs a sharper feature of that spectrum, such as a flat band's edge, isn't counted. In 200 tests on coarser grids of frequencies and wavevectors, 96% gave the same result within 3%. In the others the lowest resonance moved by up to 60%, or was found on only one grid.", "The pure crystal was relaxed in each method, at 0 K and with no thermal expansion. HSE06's was relaxed in r²SCAN with the hybrid's change in the forces and stress added, as found in a supercell of 63 atoms.", "Its harmonic force constants come from moving each atom by ±0.02 Å, in r²SCAN in a supercell of 224 atoms. HSE06's and PBEsol's are those, plus the method's own difference from r²SCAN in 63 atoms. Each supercell has one k-point, away from Γ, and a cutoff of 420 eV. The dipoles' long-range part has VASP's Born charges in PBEsol, and the electronic permittivity in r²SCAN from our DFT code. It's multiplied by 1.07 in HSE06 and 0.89 in PBEsol, as fitted to their distant force constants.", "Its third- and fourth-order constants were fitted to the forces in small, randomly shaken supercells, in r²SCAN and in PBEsol. HSE06 has no fit of its own. It takes r²SCAN's, with the third order multiplied by 0.97, the ratio of the two methods' cubic forces in one shaken supercell.", "The conductivity is the lattice's alone, with three-phonon, four-phonon and natural isotope scattering, and is a mean over directions unless one is named. Relaxation times were summed over a mesh of 4,761 wavevectors, except in the three lowest branches, which our own script summed over 6,000 distinct ones that crowd towards Γ. There the three- and four-phonon rates are interpolated, with the three-phonon ones near Γ calculated on meshes two and four times as fine. For longer waves than were calculated, both are taken to fall as the square of the frequency. What the full solution of the Boltzmann equation adds to the relaxation times' result was taken from a mesh of 729 wavevectors, and the tunnelling between branches was added."], "known_error": "This method missed our pass mark against measurements at 300 K. For 11 impurities that give few free carriers, r²SCAN's added thermal resistivity is typically off by a factor of 1.6, either way, where the mark was 1.5. The worst three are off by 2.5 to 3, and the conductivity itself typically by 22%. Of 21 pairs of their samples that differ clearly, 15 are in the right order. A twelfth impurity gave no result. No oxide is in that check. The change in the force constants is cut off beyond the nearest atoms, in every method alike. Against r²SCAN's own forces for a frozen sound wave, on ten dopants, that put the bonds' part of the scattering off by about 10% in the middle of the acoustic band, and by a typical factor of 1.5 (2.7 at worst) at the lowest frequencies tested, either way. Against published calculations of 12 defects, r²SCAN's added resistivity is within 40% for nine. For three shallow dopants it's about two to four times smaller than theirs, which we haven't explained."}, "results": {"r²SCAN": {"mean_conductivity_at_300_K_W_per_m_K": {"pure": 24.6, "1e17 per cm³": 24.6, "1e18 per cm³": 24.6, "1e19 per cm³": 24.2, "1e20 per cm³": 21.4, "1e21 per cm³": 14.3}, "defects_per_cm3_that_lower_it_by": {"a tenth": 7e+19, "half": "over 1e21"}, "with_1e20_defects_per_cm3": {"fall_at_300_K_percent": 13, "added_thermal_resistivity_at_300_K_m_K_per_kW": 6.1, "other_conductivities_W_per_m_K": {"across c, at 300 K": {"pure": 27.8, "with_defects": 23.6}, "along c, at 300 K": {"pure": 18.2, "with_defects": 17.1}, "at 200 K": {"pure": 43.5, "with_defects": 35.4}, "at 400 K": {"pure": 17.2, "with_defects": 15.5}, "at 600 K": {"pure": 10.6, "with_defects": 9.93}, "with boundaries that limit free paths to 20 nm, at 300 K": {"pure": 5.76, "with_defects": 5.07}, "with boundaries that limit free paths to 100 nm, at 300 K": {"pure": 10.4, "with_defects": 8.69}, "with boundaries that limit free paths to 1000 nm, at 300 K": {"pure": 17.0, "with_defects": 14.2}}, "below_which_half_of_the_heat_is_carried_by_relaxation_times_at_300_K": {"frequency_THz": {"pure": 1.7}, "free_path_nm": {"pure": 180}}, "mean_scattering_rates_of_phonons_at_300_K_per_ns": {"0.5 THz": {"by_the_defects": 0.012, "in_the_pure_crystal": 1.8}, "1 THz": {"by_the_defects": 0.2, "in_the_pure_crystal": 8.0}, "1.5 THz": {"by_the_defects": 1.1, "in_the_pure_crystal": 21}, "2 THz": {"by_the_defects": 5.2, "in_the_pure_crystal": 37}, "3 THz": {"by_the_defects": 46, "in_the_pure_crystal": 130}, "4 THz": {"by_the_defects": 31, "in_the_pure_crystal": 170}}}, "lowest_resonance": {"frequency_THz": 3.6}, "the_neighbours_of_the_empty_site": [{"to": "3 Ga", "distance_Å": 1.79}, {"to": "1 Zn", "distance_Å": 2.62}], "O's_neighbours_in_the_pure_crystal": [{"to": "3 Ga", "distance_Å": 1.92, "stretching_constant_eV_per_Å2": 7.7}, {"to": "1 Zn", "distance_Å": 2.52, "stretching_constant_eV_per_Å2": -0.7}]}, "HSE06": {"mean_conductivity_at_300_K_W_per_m_K": {"pure": 25.5, "1e17 per cm³": 25.5, "1e18 per cm³": 25.4, "1e19 per cm³": 25.0, "1e20 per cm³": 22.1, "1e21 per cm³": 14.9}, "defects_per_cm3_that_lower_it_by": {"a tenth": 6.7e+19, "half": "over 1e21"}, "with_1e20_defects_per_cm3": {"fall_at_300_K_percent": 13, "added_thermal_resistivity_at_300_K_m_K_per_kW": 6.0, "other_conductivities_W_per_m_K": {"across c, at 300 K": {"pure": 28.7, "with_defects": 24.2}, "along c, at 300 K": {"pure": 19.1, "with_defects": 17.9}, "at 200 K": {"pure": 44.8, "with_defects": 36.3}, "at 400 K": {"pure": 17.8, "with_defects": 15.9}, "at 600 K": {"pure": 11.0, "with_defects": 10.3}, "with boundaries that limit free paths to 20 nm, at 300 K": {"pure": 5.88, "with_defects": 5.16}, "with boundaries that limit free paths to 100 nm, at 300 K": {"pure": 10.7, "with_defects": 8.87}, "with boundaries that limit free paths to 1000 nm, at 300 K": {"pure": 17.4, "with_defects": 14.4}}, "below_which_half_of_the_heat_is_carried_by_relaxation_times_at_300_K": {"frequency_THz": {"pure": 1.7}, "free_path_nm": {"pure": 180}}, "mean_scattering_rates_of_phonons_at_300_K_per_ns": {"0.5 THz": {"by_the_defects": 0.011, "in_the_pure_crystal": 1.7}, "1 THz": {"by_the_defects": 0.19, "in_the_pure_crystal": 8.2}, "1.5 THz": {"by_the_defects": 1.1, "in_the_pure_crystal": 20}, "2 THz": {"by_the_defects": 5.0, "in_the_pure_crystal": 35}, "3 THz": {"by_the_defects": 50, "in_the_pure_crystal": 120}, "4 THz": {"by_the_defects": 28, "in_the_pure_crystal": 170}}}, "lowest_resonance": {"frequency_THz": 3.5}, "the_neighbours_of_the_empty_site": [{"to": "3 Ga", "distance_Å": 1.81}, {"to": "1 Zn", "distance_Å": 2.62}], "O's_neighbours_in_the_pure_crystal": [{"to": "3 Ga", "distance_Å": 1.91, "stretching_constant_eV_per_Å2": 7.0}, {"to": "1 Zn", "distance_Å": 2.54, "stretching_constant_eV_per_Å2": -0.8}]}, "PBEsol": {"mean_conductivity_at_300_K_W_per_m_K": {"pure": 23.3, "1e17 per cm³": 23.3, "1e18 per cm³": 23.3, "1e19 per cm³": 22.9, "1e20 per cm³": 20.2, "1e21 per cm³": 13.3}, "defects_per_cm3_that_lower_it_by": {"a tenth": 6.6e+19, "half": "over 1e21"}, "with_1e20_defects_per_cm3": {"fall_at_300_K_percent": 13, "added_thermal_resistivity_at_300_K_m_K_per_kW": 6.7, "other_conductivities_W_per_m_K": {"across c, at 300 K": {"pure": 26.2, "with_defects": 22.1}, "along c, at 300 K": {"pure": 17.5, "with_defects": 16.3}, "at 200 K": {"pure": 41.0, "with_defects": 33.0}, "at 400 K": {"pure": 16.3, "with_defects": 14.6}, "at 600 K": {"pure": 10.2, "with_defects": 9.49}, "with boundaries that limit free paths to 20 nm, at 300 K": {"pure": 5.48, "with_defects": 4.81}, "with boundaries that limit free paths to 100 nm, at 300 K": {"pure": 9.81, "with_defects": 8.18}, "with boundaries that limit free paths to 1000 nm, at 300 K": {"pure": 16.0, "with_defects": 13.3}}, "below_which_half_of_the_heat_is_carried_by_relaxation_times_at_300_K": {"frequency_THz": {"pure": 1.6}, "free_path_nm": {"pure": 190}}, "mean_scattering_rates_of_phonons_at_300_K_per_ns": {"0.5 THz": {"by_the_defects": 0.016, "in_the_pure_crystal": 1.9}, "1 THz": {"by_the_defects": 0.26, "in_the_pure_crystal": 8.4}, "1.5 THz": {"by_the_defects": 1.5, "in_the_pure_crystal": 22}, "2 THz": {"by_the_defects": 7.3, "in_the_pure_crystal": 40}, "3 THz": {"by_the_defects": 46, "in_the_pure_crystal": 120}, "4 THz": {"by_the_defects": 32, "in_the_pure_crystal": 190}}}, "lowest_resonance": {"frequency_THz": 3.5}, "the_neighbours_of_the_empty_site": [{"to": "3 Ga", "distance_Å": 1.81}, {"to": "1 Zn", "distance_Å": 2.61}], "O's_neighbours_in_the_pure_crystal": [{"to": "3 Ga", "distance_Å": 1.91, "stretching_constant_eV_per_Å2": 6.9}, {"to": "1 Zn", "distance_Å": 2.52, "stretching_constant_eV_per_Å2": -0.7}]}}, "agreement": "At 300 K, 1e20 of these defects per cm³ lower the mean conductivity by 13% in r²SCAN, 13% in HSE06 and 13% in PBEsol. So the methods agree closely on the added resistivity, whose largest value is 1.12 times the smallest. The lowest resonance is at 3.6 THz in r²SCAN, 3.5 THz in HSE06 and 3.5 THz in PBEsol.", "structure": {"host": {"cell_in_Å": {"r²SCAN": {"a": 3.317, "c": 25.809}, "HSE06": {"a": 3.313, "c": 25.837}, "PBEsol": {"a": 3.317, "c": 25.791}}, "sites_in_r²SCAN": [["Zn", "3a", 0.0, 0.0, -0.0004], ["In", "3a", 0.0, 0.0, 0.2153], ["Ga", "3a", 0.0, 0.0, 0.4313], ["O", "3a", 0.0, 0.0, 0.0973], ["O", "3a", 0.0, 0.0, 0.3548], ["O", "3a", 0.0, 0.0, 0.507], ["O", "3a", 0.0, 0.0, 0.9232]], "starting_structure": "a calculated one from the Materials Project"}, "nearby_atoms_in_r²SCAN_in_Å_from_the_empty_site_with_x_along_a_and_y_in_the_plane_of_a_and_b": [["Ga", -1.55, -0.89, 0.03], ["Ga", 0.0, 1.79, 0.03], ["Ga", 1.55, -0.89, 0.03], ["Zn", 0.0, 0.0, -2.62], ["O", -1.6, -0.93, -1.95], ["O", 0.0, 1.85, -1.95], ["O", 1.6, -0.93, -1.95], ["O", -1.6, -0.92, 1.98], ["O", 0.0, 1.85, 1.98], ["O", 1.6, -0.92, 1.98], ["In", 0.0, 0.0, 3.15], ["O", 1.65, -2.84, 0.0], ["O", 1.63, 2.85, 0.0], ["O", 3.28, -0.01, 0.0], ["O", -3.28, -0.01, 0.0], ["O", -1.65, -2.84, 0.0], ["O", -1.63, 2.85, 0.0]]}, "notes": {"on all the methods": ["These values are for this defect alone, spread at random, with no clusters or precipitates. The higher concentrations may be far more than the crystal can dissolve.", "In r²SCAN the defect has less symmetry in the small supercell than in the large one. So where HSE06 and PBEsol split neighbours or stiffnesses that are alike in r²SCAN, that's probably their small supercell's doing.", "Spin–orbit coupling is left out.", "In r²SCAN, the added resistivity at 1e20 per cm³ changes by 0.16% without the finest mesh of wavevectors, by relaxation times, and by 2.8% if the second neighbours' own force constants come from the strain alone.", "The real material's atoms are disordered, which scatters phonons strongly. This ordered model conducts much better, so a defect lowers its conductivity by a larger share.", "The pure crystal's own force constants and scattering rates were calculated once beforehand, in 1,491 core-hours, which the runs below leave out."]}, "run_times": ["r²SCAN relaxation in VASP, 3 runs (62 atoms): 521 to 1,150 s each on 16 vCPUs (AMD EPYC, Intel Xeon).", "r²SCAN force constants in VASP, 3 runs (62 atoms): 989 to 2,507 s each on 16 vCPUs (AMD EPYC, Intel Xeon).", "the change in the force constants, and the supercell's stability, 4 runs: 1 to 2 s each on 4 vCPUs (AMD EPYC, Intel Xeon).", "r²SCAN relaxation in VASP (174 atoms): 2,198 s on 32 vCPUs (Intel Xeon).", "r²SCAN force constants in VASP, 2 runs (174 atoms): 3,170 to 3,553 s each on 32 vCPUs (AMD EPYC).", "the T-matrix, and the Boltzmann equation in phono3py, 3 runs: 239 to 268 s each on 16 vCPUs (AMD EPYC).", "the scattering's phase shifts, for any resonances, 3 runs: 63 to 96 s each on 16 vCPUs (AMD EPYC).", "HSE06 relaxation in VASP (62 atoms): 1,542 s on 16 vCPUs (AMD EPYC).", "HSE06 force constants in VASP, 3 runs (62 atoms): 1,623 to 2,321 s each on 16 vCPUs (AMD EPYC).", "PBEsol relaxation in VASP (62 atoms): 229 s on 16 vCPUs (AMD EPYC).", "PBEsol force constants in VASP (62 atoms): 697 s on 16 vCPUs (Intel Xeon)."]}